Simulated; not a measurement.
{"formula": "TmYO2(OH)2", "space_group": "Pm", "property": "relaxed structure and formation energy", "method": {"name": "r²SCAN", "program": "our DFT code", "known_error": "On compounds of trivalent lanthanides with 4f in the core in our tests, it missed measured volumes by 1.5% and five formation enthalpies by 0.1 eV per atom on average. Its competing phases and elements may have used any of our builds. Put on one zero, their energies agreed within 0.13 meV per atom in nine of ten, but about one magnetic run in fifty ended in another state."}, "notes": ["A learned potential took the relaxation's first steps, and DFT finished it. No distortion of lower symmetry was looked for, except any that an order of spins or orbitals brings, so the crystal may be unstable against one.", "The hull is built from a list of measured and predicted phases of these elements, in the same method. Most of those were relaxed by a learned potential and then loosely by DFT, which in a few left the potential's cell as it was.", "The formation energy leaves out zero-point energy, which matters with so much hydrogen.", "A label such as O1 counts that element's sites, in the structure's order.", "Our list of phases has no other structure of this formula, so none was compared.", "Tm is calculated as trivalent, with its 4f electrons held in the core, so their moment and levels are left out. Its PAW file is pslibrary's, regenerated with an added f projector that was set by agreement with VASP.", "Holding 4f in the core leaves false steps in formation energy from one lanthanide to the next. In our tests against measurement, and relative to La₂O₃, the sesquioxides in plain r²SCAN are bound too weakly by 0.4 eV for each Pr, 0.25 for Nd and 0.1 for Sm, and too strongly by up to 0.1 for Tb to Er and 0.2 for Tm. Gd's and Lu's, with 4f in the valence, are 0.15 and 0.2 too weak on that scale. The steps are smaller in alloys. The energy above the hull mostly cancels these steps. A frozen 4f shell overstates the lanthanides' contraction. In our r²SCAN tests against measured cells, insulators' volumes were typically 2% too large with Pr or Nd and 1 to 2% too small with Dy to Tm, against 0.5% too large with Y, La or Lu. Tm's empty 4f level may really lie below the conduction band, and narrow the gap.", "The gap in r²SCAN is usually too narrow, unless a real 4f level lies inside it."], "structure": {"cell": {"a": 4.269, "b": 3.594, "c": 5.903, "beta": 109.06}, "sites": [["Tm", "1a", 0, 0, 0], ["Y", "1b", 0.3354, 0.5, 0.6223], ["O", "1a", 0.4136, 0, 0.3684], ["O", "1a", 0.4367, 0, 0.868], ["O", "1b", 0.9036, 0.5, 0.7645], ["O", "1b", 0.9143, 0.5, 0.2446], ["H", "1a", 0.6428, 0, 0.3779], ["H", "1b", 0.6802, 0.5, 0.2196]], "relaxed_in": "r²SCAN", "before_relaxation": {"source": "a calculated one from the Open Quantum Materials Database", "space_group": "Pm", "cell": {"a": 4.275, "b": 3.573, "c": 5.891, "beta": 109.46}, "sites": [["Tm", "1a", 0, 0, 0], ["Y", "1b", 0.3311, 0.5, 0.6201], ["O", "1a", 0.4158, 0, 0.3684], ["O", "1a", 0.4359, 0, 0.8695], ["O", "1b", 0.8996, 0.5, 0.7599], ["O", "1b", 0.9108, 0.5, 0.2412], ["H", "1a", 0.6518, 0, 0.3898], ["H", "1b", 0.6736, 0.5, 0.2129]]}}, "values": {"formation_energy_eV_per_atom": -2.904, "energy_above_hull_meV_per_atom": 2, "band_gap_eV": 4.75, "gap_is_direct": false, "least_direct_gap_eV": 4.8, "density_g_per_cm3": 6.28, "volume_Å3_per_atom": 10.7, "magnetic_order_without_4f_moments": "none", "dimensions_of_bonding": 3, "is_polar": true, "nearest_neighbours_Å": {"O–H": 0.96, "Tm–O": 2.23, "Y–O": 2.26}, "neighbours": {"Tm": "7 O at 2.23 to 2.41 Å", "Y": "7 O at 2.26 to 2.43 Å", "O1": "1 H at 0.96 Å, 1 Tm at 2.31 Å and 2 Y at 2.43 Å", "O2": "2 Tm at 2.24 and 2.27 Å and 2 Y at 2.26 Å", "O3": "2 Tm at 2.23 Å and 2 Y at 2.26 and 2.29 Å", "O4": "1 H at 0.96 Å, 1 Y at 2.36 Å and 2 Tm at 2.41 Å", "H1 and H2": "1 O at 0.96 Å, facing 2 O at 2.41 to 2.44 Å (O–H···O 122 to 125°)"}, "shortest_distances_of_other_pairs_Å": {"Tm–Y": 3.48, "Tm–Tm": 3.59, "Y–Y": 3.59}, "lowest_mixture_of_other_formulas": [{"formula": "TmO(OH)", "space_group": "P2_1/m", "share_of_atoms": 0.5, "formation_energy_eV_per_atom": -2.946, "structure_is_by_analogy": true}, {"formula": "YO(OH)", "space_group": "P2_1/m", "share_of_atoms": 0.5, "formation_energy_eV_per_atom": -2.865, "structure_is_from": "the Materials Project"}], "energy_above_that_mixture_meV_per_atom": 2}, "notes_on_the_results": {"notes": ["Through its 7 O, Tm shares edges with 2 Tm and 6 Y, and corners with 2 Tm. Through its 7 O, Y shares edges with 6 Tm and 2 Y, and corners with 2 Y.", "The formation energy is relative to hcp Tm (taken without spin, though weak 5d moments would lower that metal by about 25 meV per atom in r²SCAN with 4f frozen), hcp Y (ferromagnetic in r²SCAN, unlike the real metal; the moments lower that metal by about 40 meV per Y atom), O₂ molecules and H₂ molecules.", "No moments survive from a start with parallel spins.", "The band gap is indirect, from the zone-boundary point k = (0, 0, 0.5) to Γ. The least direct gap lies at Γ. Here k is in the reciprocal axes of the conventional cell."]}, "run_times": {"relaxation_and_ground_state": ["The learned potential PET-OMat, first guess at the structure, which DFT may not use (8 atoms): 9 s on 4 vCPUs (AMD EPYC).", "Our DFT code, r²SCAN single point, 2 runs (8 atoms): 13 s (96 k-points, spin-polarised) and 24 s (486 k-points) on 4 vCPUs (Intel Xeon).", "Our DFT code, r²SCAN relaxation (8 atoms, 96 k-points, 7 steps): 17 s on 4 vCPUs (Intel Xeon).", "Our DFT code, r²SCAN single point with band energies, 2 runs (8 atoms, 96 k-points): 9 s (bands at 20 k-points) and 19 s (bands at 199 k-points) on 4 vCPUs (Intel Xeon).", "Together these used 6.1 vCPU-minutes."]}}